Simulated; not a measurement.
{"formula": "MgZrPd", "space_group": "P-62m", "property": "relaxed structure and formation energy", "method": {"name": "r²SCAN", "program": "dft", "known_error": "On alloys and other crystals with few anions or none in our tests, it missed measured formation enthalpies by 0.05 eV per atom and volumes by 1.5% on average. Its competing phases and elements may have used any of our builds. Put on one zero, their energies agreed within 0.13 meV per atom in nine of ten, but about one magnetic run in fifty ended in another state."}, "notes": ["A learned potential took the relaxation's first steps, and DFT finished it. No distortion of lower symmetry was looked for, except any that an order of spins or orbitals brings, so the crystal may be unstable against one.", "The hull is built from a list of measured and predicted phases of these elements, in the same method. Most of those were relaxed by a learned potential and then loosely by DFT, which in a few left the potential's cell as it was.", "In our tests the cohesive energies of 22 transition metals missed by 0.4 eV per atom on average, and a compound carries its elements' errors in proportion.", "The states at the Fermi level are averaged over about 0.1 eV.", "A label such as Pd1 counts that element's sites, in the structure's order.", "The formation energy is relative to hcp Mg, ω-Zr (lower in r²SCAN than its usual form) and fcc Pd (ferromagnetic in r²SCAN, unlike the real metal; the moments lower that metal by about 10 meV per Pd atom).", "Our list of phases has no other structure of this formula, so none was compared."], "values": {"formation_energy_eV_per_atom": -0.458, "energy_above_hull_meV_per_atom": 52, "cohesive_energy_eV_per_atom": 4.29, "band_gap_eV": 0.0, "states_at_fermi_level_per_eV_per_atom": 0.79, "unenhanced_sommerfeld_coefficient_mJ_per_K2_per_mol_of_atoms": 1.86, "density_g_per_cm3": 6.47, "volume_Å3_per_atom": 18.98, "magnetic_order": "none", "dimensions_of_bonding": 3, "is_polar": false, "nearest_neighbours_Å": {"Mg–Pd": 2.6, "Zr–Pd": 2.87}, "neighbours": {"Mg": "4 Pd (2 at 2.60 and 2 at 2.80 Å), 6 Zr (2 at 3.07 and 4 at 3.21 Å) and 2 Mg at 3.23 Å", "Zr": "5 Pd (4 at 2.87 and 1 at 3.03 Å), 6 Mg (2 at 3.07 and 4 at 3.21 Å) and 2 Zr at 3.64 Å", "Pd1": "6 Mg at 2.60 Å and 3 Zr at 3.03 Å", "Pd2": "3 Mg at 2.80 Å and 6 Zr at 2.87 Å"}, "shortest_distances_of_other_pairs_Å": {"Pd–Pd": 3.64}, "lowest_mixture_of_other_formulas": [{"formula": "Mg5Pd2", "space_group": "P6_3/mmc", "share_of_atoms": 0.389, "formation_energy_eV_per_atom": -0.468, "structure_is_from": "the Materials Project"}, {"formula": "Zr2Pd", "space_group": "I4/mmm", "share_of_atoms": 0.333, "formation_energy_eV_per_atom": -0.49, "structure_is_from": "the Materials Project"}, {"formula": "MgZr2Pd2", "space_group": "P4_2/mnm", "share_of_atoms": 0.278, "formation_energy_eV_per_atom": -0.592, "structure_is_by_analogy": true}], "energy_above_that_mixture_meV_per_atom": 52}, "structure": {"cell": {"a": 7.366, "c": 3.636}, "sites": [["Mg", "3f", 0.253, 0, 0], ["Zr", "3g", 0.5883, 0, 0.5], ["Pd", "1b", 0, 0, 0.5], ["Pd", "2c", "1/3", "2/3", 0]], "relaxed_in": "r²SCAN", "before_relaxation": {"source": "a calculated one from the Open Quantum Materials Database", "space_group": "P-62m", "cell": {"a": 7.478, "c": 3.546}, "sites": [["Mg", "3f", 0.2585, 0, 0], ["Zr", "3g", 0.5929, 0, 0.5], ["Pd", "1b", 0, 0, 0.5], ["Pd", "2c", "1/3", "2/3", 0]]}}, "notes_on_the_results": {"notes": ["No lower state came from starting with parallel or opposed spins."]}, "run_times": {"relaxation_and_ground_state": ["The learned potential PET-MAD, first guess at the structure, which DFT may not use (9 atoms): 11 s on 4 vCPUs (Intel Xeon).", "r²SCAN single point, 9 runs: from 10 s (9 atoms, 250 k-points, light settings) to 27 s (18 atoms, 5×5×5 k-mesh, spin-polarised, light settings) on 4 vCPUs (AMD EPYC), summing to 2.8 min.", "r²SCAN single point, 3 runs (18 atoms, 180 k-points, spin-polarised, light settings): 22 to 33 s each on 16 vCPUs (AMD EPYC), summing to 77 s.", "r²SCAN relaxation (9 atoms, 275 k-points, 6 steps): 21 s on 4 vCPUs (AMD EPYC).", "r²SCAN single point with band energies (9 atoms, 297 k-points, bands at 132 k-points): 12 s on 16 vCPUs (AMD EPYC).", "Together these used 37 vCPU-minutes."]}}